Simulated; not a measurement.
{"title": "Ligand's decomposition on a metal, on bare Pt(111): first OMe is adsorbed alone; and in this step it breaks at its O–C bond", "sort": "ligand's decomposition on a metal", "process": "Steps of this sort occur in chemical vapour and atomic layer deposition. These molecules and this surface are one of many combinations that were calculated for comparison, and need not be a working process.", "equation": "OMe* → O* + CH₃*", "notation": "A star marks what is bound to the surface.", "surface": "bare Pt(111), carrying the product of MeOH → OMe* + H", "molecules": ["MeOH, methanol"], "series": [{"series": "on several surfaces: first OMe is adsorbed alone; and in this step it breaks at its O–C bond", "what_changes": "the surface", "here": "bare Pt(111)"}], "method": {"slab": "The slab was cut from the bulk crystal, with 4 atomic layers. The lowest 2 are held at the bulk's places. The cell has r²SCAN+rVV10's own lattice constants. For this record DFT relaxed all but the 32 held atoms of the slab's 69 (Pt₆₄CH₃O), in a periodic cell of 11.10 by 11.10 Å at 120° (1.07 nm²) that is 22.5 Å high.", "dft": "Plane-wave PAW DFT in our DFT code, with a cutoff of 570 eV (around which the plane waves fade out), a 3×3 mesh of k-points centred on Γ, Gaussian smearing of 0.2 eV and a dipole correction. Structures were converged on r²SCAN+rVV10's own forces, to 0.03 eV/Å unless a doubt says otherwise, by our optimiser, in which a learned potential only chooses the next point. Each energy is then a single point with a search for lower electronic states, magnetic ones included. The values in rev-vdW-DF2 and RPBE are such single points on r²SCAN+rVV10's structures, and not those methods' own minima or saddles. RPBE has no dispersion term, so can put a state that dispersion binds, as it does a large adsorbed molecule, far too high.", "search": "Paths were searched with the potential PET-MAD (PET-MAD-S 1.6, learned from r²SCAN without spin), with D3(BJ) added. From 3 choices of reacting atoms it relaxed 197 poses with the bonds half made, tried to climb from 9 of them to saddles, and drove the bonds from 20 other starts, and found 26 paths, repeats included. A second learned potential made 132 further searches for saddles. 4 of the lowest paths were then tried in DFT. The record gives one that runs downhill from the gas if there is one, and otherwise the lowest, preferring those without side reactions. Each saddle has a negative curvature in DFT, and was followed down on both sides. A lower path, or another reaction altogether, may exist. For the product, DFT also began from a like step's form, with this step's elements put in and relaxed on a learned potential.", "zero_point_terms": "They are harmonic, from the vibrations of 8 atoms at and around the reacting bonds, with all the others held. Each is for r²SCAN+rVV10's own states, and needn't suit a method whose value is between others.", "warnings": "The optimiser's points go through the program's interface for dynamics, which can warn of a trajectory's energy whenever the search jumps to an unrelated structure. A real change of electronic state at a given structure shows against its single point, and is then listed as a doubt."}, "known_errors": ["This sort of step hasn't been checked against measurements. Where 17 of our saddles' energies from the gas were set against experiments, mostly for small molecules on silicon and metals, r²SCAN+rVV10 was off by 0.38 eV on average (70% of their mean size), and too low in 16. On the same structures the error was 0.30 eV (55%) in rev-vdW-DF2, 0.28 eV (51%) in RPBE.", "In 97 random steps of this kind, searched with one potential, a second search with twice the tries found a path more than 0.1 eV lower, or one with no barrier, in 16, where barriers averaged 0.9 eV. Three slower ones hadn't ended, and neither search can find a mechanism that wasn't among its routes.", "On our structures, mostly of non-metals, VASP's single points repeated 133 of r²SCAN+rVV10's barriers to 0.008 eV on average (1% of their mean size), and 159 reaction energies to 0.012 eV (1%). A finer k-mesh moved such values by under 0.01 eV on average (under 1%), and by 0.17 eV at most.", "Energies are electronic ones, extrapolated to no smearing, with no zero-point, thermal or entropy terms and no spin–orbit coupling. They hold for this slab and coverage, and the slab's size wasn't varied for this case."], "doubts": ["Some of these results are doubtful; see the notes after them."], "reacting_bonds": {"site_and_mechanism": "with the ligand's C brought to a Pt atom bonded to one O and nine Pt", "bonds_to_break": ["O66–C65"], "pairs_that_the_search_drew_together": ["C65–Pt57"], "bonds_free_to_break_or_stay": ["O66–Pt57", "O66–Pt60", "O66–Pt61"]}, "outcome": "One saddle was found on the path.", "values": [{"quantity": "barrier", "definition": "The energy of the saddle less that of the surface before the step.", "eV": {"r²SCAN+rVV10": 1.48, "rev-vdW-DF2": 1.37, "RPBE": 1.39}, "agreement": "The slab's 2 methods with dispersion span 0.11 eV, or 7% of r²SCAN+rVV10's value.", "zero_point_term_to_add_eV": {"r²SCAN+rVV10": -0.1}}, {"quantity": "reverse barrier", "definition": "The energy of the saddle less that of the path's end.", "eV": {"r²SCAN+rVV10": 1.57, "rev-vdW-DF2": 1.42, "RPBE": 1.47}, "agreement": "The slab's 2 methods with dispersion span 0.15 eV, or 10% of r²SCAN+rVV10's value.", "zero_point_term_to_add_eV": {"r²SCAN+rVV10": -0.04}}, {"quantity": "reaction energy", "definition": "The energy of the path's end less that of the surface before the step. It's negative where the step releases energy. The product is the minimum in which this path ends, and may not be the lowest.", "eV": {"r²SCAN+rVV10": -0.1, "rev-vdW-DF2": -0.05, "RPBE": -0.08}, "agreement": "The slab's 2 methods with dispersion agree on the sign, and span 0.05 eV. RPBE, without dispersion, has the same sign as r²SCAN+rVV10.", "zero_point_term_to_add_eV": {"r²SCAN+rVV10": -0.06}}, {"quantity": "reaction energy to the lowest product found", "definition": "The same equation's energy, to the lowest product found, which DFT relaxed from a form that this or a like step had reached. This case's series take this value. In it C65 is bonded to H69, H67, H68 and Pt57; O66 is bonded to Pt55, Pt56 and Pt60.", "eV": {"r²SCAN+rVV10": -0.37, "rev-vdW-DF2": -0.33, "RPBE": -0.36}, "agreement": "The slab's 2 methods with dispersion agree on the sign, and span 0.04 eV, or 11% of r²SCAN+rVV10's value. RPBE, without dispersion, has the same sign as r²SCAN+rVV10."}], "rate_constants": {"about": "log₁₀ of rates in s⁻¹ over one saddle at one site, by harmonic transition-state theory. Each takes its method's energies, and r²SCAN+rVV10's quantum vibrations of the atoms that the zero-point terms cover, with those under 50 cm⁻¹ raised to that. The spread is that of the methods with dispersion. It isn't the whole error, since tunnelling, other paths, anharmonic motion and the other atoms' entropy are left out. None is given where a barrier is too low for the theory, or from a molecule that the method binds by under 3kT. They haven't been checked against measurements, and aren't rates of growth or etching.", "tables": [{"of": "From the surface before the step over the saddle.", "rates": [{"celsius": 100, "log10_per_second": {"r²SCAN+rVV10": -5.9, "rev-vdW-DF2": -4.5, "RPBE": -4.7}, "spread_in_decades": 1.4}, {"celsius": 200, "log10_per_second": {"r²SCAN+rVV10": -1.9, "rev-vdW-DF2": -0.7, "RPBE": -0.9}, "spread_in_decades": 1.2}, {"celsius": 300, "log10_per_second": {"r²SCAN+rVV10": 0.7, "rev-vdW-DF2": 1.7, "RPBE": 1.5}, "spread_in_decades": 1.0}, {"celsius": 400, "log10_per_second": {"r²SCAN+rVV10": 2.6, "rev-vdW-DF2": 3.4, "RPBE": 3.3}, "spread_in_decades": 0.8}]}, {"of": "Backwards from the path's end over the saddle.", "rates": [{"celsius": 100, "log10_per_second": {"r²SCAN+rVV10": -8.2, "rev-vdW-DF2": -6.1, "RPBE": -6.7}, "spread_in_decades": 2.1}, {"celsius": 200, "log10_per_second": {"r²SCAN+rVV10": -3.7, "rev-vdW-DF2": -2.0, "RPBE": -2.6}, "spread_in_decades": 1.7}, {"celsius": 300, "log10_per_second": {"r²SCAN+rVV10": -0.8, "rev-vdW-DF2": 0.6, "RPBE": 0.1}, "spread_in_decades": 1.4}, {"celsius": 400, "log10_per_second": {"r²SCAN+rVV10": 1.3, "rev-vdW-DF2": 2.4, "RPBE": 2.1}, "spread_in_decades": 1.1}]}]}, "states": {"about": "All of these are r²SCAN+rVV10's, unless a key names another method. An atom's number is its place in the cell, and a bonded neighbour is any atom within about 1.3 times the sum of the covalent radii, which at a saddle can be a mere contact. Energies count from the surface before the step, with any arriving gas far away. An imaginary wavenumber is from DFT's curvature along a direction that the optimiser's model gave, so its size is a lower limit. Stiff vibrations are the harmonic ones above 1300 cm⁻¹, of the atoms around the reacting bonds alone. A d band's centre is taken from 10 eV below the Fermi level to 5 eV above. The dipole is the whole cell's, and is positive where its positive end is on top.", "in_order": [{"state": "the surface before the step", "is": "a minimum", "energy_eV": 0.0, "lengths_Å": {"O66–C65": 1.43, "C65–Pt57": 3.23, "O66–Pt57": 2.17, "O66–Pt60": 2.17, "O66–Pt61": 2.17}, "stiff_vibrations_per_cm": [1441, 1468, 1469, 3011, 3106, 3108], "bonded_neighbours_Å": {"Pt57": "O66 2.17, 9 Pt at 2.65 to 3.03", "Pt60": "O66 2.17, 9 Pt at 2.65 to 3.03", "Pt61": "O66 2.17, 9 Pt at 2.65 to 3.03", "C65": "H68 1.09, H69 1.09, H67 1.09, O66 1.43", "O66": "C65 1.43, Pt61 2.17, Pt57 2.17, Pt60 2.17"}, "bader_charges_e": {"Pt57": 0.12, "Pt60": 0.12, "Pt61": 0.12, "C65": 0.5, "O66": -1.0}, "work_function_eV": 5.15, "d_band_centres_from_the_fermi_level_eV": {"Pt57": -2.67, "Pt60": -2.67, "Pt61": -2.67}, "dipole_e_Å": 0.38}, {"state": "the path's start", "is": "a minimum", "energy_eV": 0.0, "lengths_Å": {"O66–C65": 1.43, "C65–Pt57": 3.23, "O66–Pt57": 2.17, "O66–Pt60": 2.17, "O66–Pt61": 2.17}}, {"state": "the saddle", "is": "a saddle", "energy_eV": 1.48, "lengths_Å": {"O66–C65": 1.87, "C65–Pt57": 2.44, "O66–Pt57": 2.1, "O66–Pt60": 2.1, "O66–Pt61": 2.1}, "imaginary_wavenumber_per_cm": 611, "stiff_vibrations_per_cm": [1412, 1415, 3014, 3168, 3247], "bonded_neighbours_Å": {"Pt57": "O66 2.10, C65 2.44, 9 Pt at 2.71 to 3.01", "Pt60": "O66 2.10, 9 Pt at 2.68 to 3.03", "Pt61": "O66 2.10, 9 Pt at 2.68 to 3.03", "C65": "H69 1.08, H67 1.08, H68 1.09, Pt57 2.44", "O66": "Pt57 2.10, Pt60 2.10, Pt61 2.10"}, "bader_charges_e": {"Pt57": 0.17, "Pt60": 0.15, "Pt61": 0.15, "C65": 0.08, "O66": -0.77}, "work_function_eV": 5.15, "dipole_e_Å": 0.39}, {"state": "the path's end", "is": "a minimum", "energy_eV": -0.1, "lengths_Å": {"O66–C65": 2.71, "C65–Pt57": 2.06, "O66–Pt57": 2.07, "O66–Pt60": 2.0, "O66–Pt61": 2.0}, "stiff_vibrations_per_cm": [1430, 1434, 3023, 3139, 3145], "bonded_neighbours_Å": {"Pt57": "C65 2.06, O66 2.07, Pt58 2.67, Pt53 2.67, Pt62 2.82, Pt56 2.82, Pt41 2.95, Pt45 3.09, Pt44 3.09", "Pt60": "O66 2.00, 8 Pt at 2.68 to 2.99", "Pt61": "O66 2.00, 8 Pt at 2.68 to 2.99", "C65": "H68 1.09, H67 1.09, H69 1.09, Pt57 2.06", "O66": "Pt60 2.00, Pt61 2.00, Pt57 2.07"}, "bader_charges_e": {"Pt57": 0.31, "Pt60": 0.22, "Pt61": 0.22, "C65": -0.06, "O66": -0.76}, "work_function_eV": 5.51, "dipole_e_Å": 0.18}]}, "structures": {"about": "Positions in Å of the reacting groups and the atoms that hold them, with the vacuum along +z. The slab is periodic in its plane, so two bonded atoms may be printed a cell apart. The minima and saddles are r²SCAN+rVV10's.", "the path's start": "Pt57 5.43 6.48 12.78; Pt60 6.94 3.86 12.78; Pt61 8.45 6.48 12.78; C65 6.94 5.61 15.50; O66 6.94 5.61 14.06; H67 7.83 5.10 15.84; H68 6.93 6.65 15.84; H69 6.04 5.10 15.84", "the saddle": "Pt57 5.43 6.48 12.90; Pt60 6.92 3.87 12.80; Pt61 8.44 6.50 12.80; C65 5.81 6.26 15.30; O66 6.97 5.59 14.00; H67 6.61 6.85 15.73; H68 4.88 6.82 15.18; H69 5.66 5.27 15.71", "the path's end": "Pt57 5.35 6.53 13.17; Pt60 6.94 3.88 12.82; Pt61 8.44 6.47 12.82; C65 4.96 6.75 15.18; O66 7.03 5.56 13.91; H67 5.81 7.29 15.59; H68 4.03 7.30 15.33; H69 4.90 5.74 15.58"}, "notes_on_the_results": {"doubts": ["The program warned of the electronic state or energy of the lowest product (unconfirmed nonmagnetic state).", "The program warned of the electronic state or energy of the surface before the step (unconfirmed nonmagnetic state).", "The program warned of the electronic state or energy of the path's start (unconfirmed nonmagnetic state).", "The program warned of the electronic state or energy of the saddle (unconfirmed nonmagnetic state).", "The program warned of the electronic state or energy of the path's end (unconfirmed nonmagnetic state)."]}, "run_times": ["search for the lowest product with the learned potential PET-MAD and D3(BJ), 2 runs (69 to 70 atoms): 193 to 304 s each on 16 vCPUs (AMD EPYC).", "first guesses at the step's saddles with the learned potential PET-MAD and D3(BJ), 2 runs (69 to 70 atoms): 306 to 319 s each on 16 vCPUs (AMD EPYC).", "relaxations with a learned potential, and not DFT, 2 runs (69 atoms): 7 to 24 s each on one shared H100.", "checks of the proposed structures with the learned potential PET-MAD and D3(BJ), 3 runs (69 to 70 atoms): 18 to 39 s each on 8 vCPUs (AMD EPYC, Intel Xeon).", "r²SCAN+rVV10 relaxation in our DFT code, with the learned potential PET-MAD choosing the steps, 11 runs (64 to 69 atoms): 132 to 515 s each on 16 vCPUs (AMD EPYC, AMD EPYC 9755, Intel Xeon).", "r²SCAN+rVV10 single point in our DFT code, with a search for lower electronic states, 14 runs (64 to 69 atoms): 1,340 to 3,884 s each on 16 vCPUs (AMD EPYC, AMD EPYC 9755, Intel Xeon).", "r²SCAN+rVV10 relaxation of a molecule in our DFT code, with the learned potential PET-MAD choosing the steps (6 atoms): 32 s on 8 vCPUs (Intel Xeon).", "r²SCAN+rVV10 single point of a molecule in our DFT code, with a search for lower electronic states (6 atoms): 53 s on 8 vCPUs (Intel Xeon).", "search for the step's paths with the learned potential PET-MAD and D3(BJ) (69 atoms): 1,428 s on 16 vCPUs (AMD EPYC).", "searches for saddles and their ends with a learned potential, and not DFT, 3 runs (69 atoms): 4 to 94 s each on one shared H100.", "turning groups about their bonds, with no energies: 2 s on 4 vCPUs (AMD EPYC).", "r²SCAN+rVV10 search for saddles and their ends in our DFT code, with the learned potential PET-MAD choosing the steps (69 atoms): 3,301 s on 16 vCPUs (Intel Xeon).", "rev-vdW-DF2 single point in our DFT code, with a search for lower electronic states, 2 runs (69 atoms): 619 to 876 s each on 16 vCPUs (AMD EPYC 9755, Intel Xeon).", "RPBE single point in our DFT code, with a search for lower electronic states, 2 runs (69 atoms): 691 to 702 s each on 16 vCPUs (AMD EPYC 9755, Intel Xeon).", "rev-vdW-DF2 single points on 2 structures in our DFT code, with a search for lower electronic states (69 atoms): 1,191 s on 16 vCPUs (Intel Xeon).", "RPBE single points on 2 structures in our DFT code, with a search for lower electronic states (69 atoms): 974 s on 16 vCPUs (Intel Xeon).", "r²SCAN+rVV10 force constants by finite differences in our DFT code, 3 runs (69 atoms): 1,514 to 2,088 s each on 16 vCPUs (AMD EPYC, Intel Xeon)."]}